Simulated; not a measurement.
{"formula": "Pd2Au3Bi2", "space_group": "P-1", "property": "orbital make-up of the electronic states", "method": {"name": "r²SCAN, with Löwdin's projections of the states", "program": "our DFT code", "known_error": "In our tests on 61 crystals, our DFT code and VASP agreed within 0.05 eV on a centre and 1 point on a share nine times in ten, but another choice of orbitals often changes a share by 10 to 60% of itself, and typically moves a centre by 0.1 eV, or by 0.3 for an early metal's d and 0.7 for a metal's p."}, "notes": ["Our DFT code projects the states on free atoms' orbitals, made orthogonal by Löwdin's method, and our own script averages over energy, so counts and shares are approximate.", "A shell's centre is the mean energy of the middle 80% of its filled states, over all its element's atoms, and its marks are the means around their 10% and 90% points. Its count includes its share of the bonds, so a formally empty shell has one too.", "Energies are from the Fermi level, and states are counted down to −12 eV, or −17 for Bi 6s and Bi 6p. A shell may have gaps between its marks, so its centre is a mean and needn't be a level. Weight in a distant band can pull a mark far out, and the centre too.", "Densities of states are of both spins, and are converged to about 5%, except beside narrow peaks and in dips. Those at the Fermi level are averaged over about 0.1 eV, so beside a steep edge they take in its tail.", "The rest of the states lies in shells that aren't named, such as most elements' outer s, or in no orbital, as between the atoms. Most metals' empty p shells aren't projected on, so their neighbours' counts and shares take in part of that weight.", "These states are calculated without spin–orbit coupling, which would split Au 5d and Bi 6p."], "structure": {"cell": {"a": 4.356, "b": 5.384, "c": 6.703, "alpha": 104.34, "beta": 94.1, "gamma": 107.74}, "sites": [["Pd", "2i", 0.1554, 0.2501, 0.4446], ["Au", "1a", 0, 0, 0], ["Au", "2i", 0.357, 0.6892, 0.8172], ["Bi", "2i", 0.3028, 0.7249, 0.2791]], "relaxed_in": "r²SCAN", "starting_structure": "a calculated one from the Alexandria database"}, "values": {"filled_shells": {"Pd 4d": {"electrons_per_atom": 9.4, "centre_eV": -2.69, "lower_mark_eV": -4.8, "upper_mark_eV": -1.4}, "Au 5d": {"electrons_per_atom": 9.7, "centre_eV": -4.37, "lower_mark_eV": -5.9, "upper_mark_eV": -2.5}, "Bi 6s": {"electrons_per_atom": 1.9, "centre_eV": -10.99, "lower_mark_eV": -12.3, "upper_mark_eV": -3.3}, "Bi 6p": {"electrons_per_atom": 3.1, "centre_eV": -3.66, "lower_mark_eV": -6.4, "upper_mark_eV": -0.6}}, "states_at_the_fermi_level_per_eV_per_atom": 0.39, "mean_states_per_eV_per_atom_in_ranges_from_the_fermi_level": {"−1.5 to 0 eV": 0.46, "−0.3 to 0 eV": 0.4, "0 to 0.3 eV": 0.39, "0 to 1.5 eV": 0.36}, "shares_at_the_fermi_level_percent": {"Bi 6p": 42, "Pd 4d": 22, "Au 5d": 10, "Bi 6s": 3, "the rest": 23}, "states_at_the_fermi_level_per_eV_per_atom_of_its_element": {"Pd 4d": 0.3, "Au 5d": 0.091, "Bi 6s": 0.036, "Bi 6p": 0.58}}, "ground_state": {"method": "r²SCAN", "program": "our DFT code", "energy_above_hull_meV_per_atom": 87, "magnetic_order": "none"}, "notes_on_the_results": {"notes": ["Within 1.5 eV of the Fermi level the density of states, per eV and atom and averaged over about 0.1 eV, is highest (0.88) at the lower end of that range. Within 1.5 eV of the Fermi level it is lowest (0.32) at +1.00 eV."]}, "run_times": {"this_property": ["Our DFT code, r²SCAN single point with density of states (7 atoms, 378 k-points, 2,240-point k-mesh for the density of states): 60 s on 16 vCPUs (AMD EPYC)."]}}